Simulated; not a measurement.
{"formula": "Cs2AgHCl6", "space_group": "P4_2/mnm", "property": "band gap", "method": {"name": "HSE06, without phonons or spin–orbit coupling, but for the values that name the coupling", "program": "dft", "known_error": "In our one test on a compound with trivalent Cu, Ag or Au, the mixed-valent AgO, HSE06's gap was a few tenths of an eV narrower than the measured one, though it often overstates other metals' gaps between d levels."}, "values": {"band_gap_eV": 1.94, "gap_type": "direct", "valence_top_at": "Γ", "conduction_bottom_at": "Γ", "least_direct_gap_eV": 1.94, "band_gap_with_spin_orbit_eV": 1.93}, "structure": {"cell": {"a": 7.221, "c": 10.633}, "sites": [["Cs", "4d", 0, 0.5, 0.25], ["Ag", "2a", 0, 0, 0], ["H", "2b", 0, 0, 0.5], ["Cl", "4e", 0, 0, 0.2174], ["Cl", "4f", 0.2243, 0.2243, 0], ["Cl", "4g", 0.3449, 0.6551, 0]], "relaxed_in": "r²SCAN+rVV10", "starting_structure": "a calculated one from the Alexandria database"}, "ground_state": {"method": "r²SCAN+rVV10", "program": "dft", "energy_above_hull_meV_per_atom": 32, "band_gap_eV": 1.13, "magnetic_order": "none"}, "notes_on_the_results": {"notes": ["The gap with spin–orbit coupling is HSE06's, less the 0.01 eV that the coupling takes from the gap in r²SCAN on this structure.", "In hindsight, the test on AgO probably shows no error of HSE06's.", "The remaining notes are on the crystal's structure and ground state.", "The crystal's relaxation began in space group P2_1/c with 20 atoms in the primitive cell, and ended within 0.03 Å of the higher symmetry of space group P4_2/mnm."]}, "run_times": {"this_property": ["HSE06 single point with band energies (20 atoms, 36 k-points, bands at 7 k-points): 35 s on 32 vCPUs (Intel Xeon).", "r²SCAN single point (20 atoms, 24 k-points): 12 s on 4 vCPUs (Intel Xeon).", "r²SCAN single point (20 atoms, 72 k-points): 9 s on 16 vCPUs (AMD EPYC).", "r²SCAN single point with band energies, 2 runs (20 atoms, 24 k-points): 12 s (bands at 21 k-points) and 18 s (bands at 53 k-points) on 16 vCPUs (Intel Xeon).", "r²SCAN+SOC single point with band energies (20 atoms, 24 k-points, with a search for the band edges over many further k-points): 49 s on 16 vCPUs (Intel Xeon).", "Together these used 43 vCPU-minutes.", "Of these, the runs added for a study of the band edges with spin–orbit coupling (methods run: r²SCAN, r²SCAN+SOC) used 24 vCPU-minutes.", "A calculation may also rest on runs that weren't added for it."]}}